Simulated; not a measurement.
{"formula": "BaSrNiO4", "space_group": "I4mm", "property": "magnetic ordering temperature, exchange couplings and magnons", "method": {"name": "r²SCAN linear response, with a classical Monte Carlo", "program": "The DFT code and UppASD 6.0.2"}, "notes": ["The spins are turned slightly, with all the electrons free to relax, and the energy is mapped on E = −Σ J e·e over pairs of unit vectors, so a positive J favours parallel spins.", "The response leaves out the U with which the crystal was relaxed.", "The Curie–Weiss temperature is much rougher than an ordering temperature, and can have the wrong sign where couplings compete.", "A coupling's neighbours are the number of such pairs that an atom of its first site has, on average.", "An element's sites are numbered as they come in the structure.", "The remaining notes are on the crystal's structure and ground state.", "r²SCAN+U can choose the wrong magnetic order, or give one to a crystal that really has none."], "caution": "Some of these results are doubtful; see the notes after them.", "values": {"curie_temperature_K": 332, "mean_field_temperature_K": 534, "curie_weiss_temperature_K": 534, "model_keeps_the_order": true, "magnon_bandwidth_meV": 738, "mean_spins_by_hirshfeld_partitioning_μB": {"Ni": 0.63}, "chief_couplings": [{"pair": "Ni–Ni", "distance_Å": 3.91, "neighbours": 4, "J_meV": 30.5}, {"pair": "Ni–Ni", "distance_Å": 5.53, "neighbours": 4, "J_meV": -2.8}, {"pair": "Ni–Ni", "distance_Å": 6.92, "neighbours": 8, "J_meV": 0.1}, {"pair": "Ni–Ni", "distance_Å": 7.83, "neighbours": 4, "J_meV": 8.0}, {"pair": "Ni–Ni", "distance_Å": 8.75, "neighbours": 8, "J_meV": -1.7}, {"pair": "Ni–Ni", "distance_Å": 11.74, "neighbours": 4, "J_meV": 1.7}]}, "structure": {"cell": {"a": 3.913, "c": 12.684}, "sites": [["Ba", "2a", 0, 0, 0], ["Sr", "2a", 0, 0, 0.2814], ["Ni", "2a", 0, 0, 0.6445], ["O", "2a", 0, 0, 0.4912], ["O", "2a", 0, 0, 0.7951], ["O", "4b", 0, 0.5, 0.1503]], "relaxed_in": "r²SCAN+U (U = 2.4 eV on Ni)", "starting_structure": "a calculated one from the Alexandria database"}, "ground_state": {"method": "r²SCAN+U", "program": "dft", "energy_above_hull_meV_per_atom": 96, "magnetic_order": "ferrimagnetic"}, "notes_on_the_results": {"notes": ["An oxide or a halide without a gap is often a false metal, whose couplings can be far from the real crystal's.", "In this calculation it is a metal. The moments on O1 (0.17 μB), O2 (0.15 μB) and O3 (0.14 μB) count as induced, and not as spins. Induced moments are by Hirshfeld's partitioning. The spins of Ni are given the atoms' own moments, by Hirshfeld's partitioning, since the DFT code's figure for the moment that turns with each is much smaller, or of the other sign. The magnons depend on that choice, and are rough.", "All of one atom's couplings add up to: Ni +138 meV. The model fades them out between 12 and 24 Å, and each sum is of the faded ones, though the chief couplings are given whole.", "In the model this order is stable against every small turn, so no spiral, canting or other order lies lower.", "Moments this small change their size as they turn, which the model leaves out, so the temperatures may be wrong by a factor of two or more.", "The magnons are from linear spin-wave theory without anisotropy, and no stiffness is given for the long waves, since it would rest on the net moment, and these spins don't add up to the crystal's. The higher magnons would be broadened by the electrons' spin flips. The model holds these small moments at a fixed size, so its magnons may be far off.", "The response is on a k-mesh of 1,125 points, with a smearing of 0.1 eV.", "A metal's distant couplings converge slowly. In our test on 142 metals of up to 16 atoms, by the force theorem, a k-mesh 1.5 times as fine, with the couplings faded out by 36 Å, changed the mean-field temperature by a median 1%. It changed those stiffnesses and magnon speeds that we would give as values by a median 3%, and one in ten by over 14%, and it reversed the order's stability against small turns in 9 of the metals.", "The remaining notes are on the crystal's structure and ground state.", "The crystal comes out as a metal with its U, which suits insulators: a U favours moments, and an order of charges or orbitals that would open a gap can be missed."]}, "run_times": {"this_property": ["r²SCAN single point (7 atoms, 147 k-points, spin-polarised, light settings): 24 s on 4 vCPUs (Intel Xeon).", "r²SCAN single point with exchange couplings (7 atoms, 1,125 k-points, spin-polarised): 7.9 min on 4 vCPUs (Intel Xeon).", "UppASD, classical Heisenberg Monte Carlo temperature scan with the model's ground state and spin waves (1 spin and 305 couplings per cell, supercells of some thousands of spins): 4.5 min on 2 vCPUs (AMD EPYC).", "Together these used 42 vCPU-minutes."]}}